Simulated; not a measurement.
{"material": "amorphous Si₅₄Al₂₃La₁₈B₅ oxide", "nominal_atomic_percent": {"Al": 8.3, "B": 1.81, "La": 6.5, "O": 63.9, "Si": 19.49}, "how_its_cells_were_made": "The learned potential PET-MAD-S 1.6 cooled 6 melts of about 98 atoms (starting temperature 4100 to 4500 K) at 110 to 120 K/ps, with its pressure corrected to DFT's, to 45% of their starting temperature, and then to 300 K in a few ps. VASP, in r²SCAN+rVV10 without spin, then relaxed each glass's atoms and volume at 0 K. Springs kept the hot anions from pairing. So fast a quench leaves more disorder than a real glass has, and the composition may really crystallise or unmix.", "cell": "Number 2 of 6. One cell's values scatter about the glass's.", "atoms_in_the_cell": {"Al": 8, "B": 2, "La": 6, "O": 62, "Si": 19}, "structure": {"method": "A learned potential's quench, last relaxed in r²SCAN+rVV10 by our DFT code.", "cubic_cell_side_angstrom": 10.94, "positions_angstrom": {"Al": [[10.63, 8.52, 3.27], [3.9, 8.61, 9.68], [7.37, 1.51, 9.34], [8.42, 7.5, 4.84], [3.16, 5.02, 3.1], [4.3, 0.4, 10.66], [9.61, 9.68, 9.7], [4.11, 2.88, 8.63]], "B": [[8.97, 5.69, 7.17], [8.02, 10.82, 0.56]], "La": [[0.69, 0.1, 1.13], [2.03, 0.17, 6.95], [7.87, 6.65, 1.36], [10.69, 5.27, 4.33], [10.09, 2.5, 7.07], [9.38, 3.41, 0.06]], "O": [[2.81, 0.46, 2.77], [9.02, 1.99, 9.1], [2.37, 8.17, 10.92], [2.51, 0.76, 10.55], [0.44, 9.66, 9.89], [6.41, 1.74, 2.63], [2.35, 6.22, 2.01], [9.38, 7.29, 3.3], [4.02, 1.42, 7.6], [6.61, 0.9, 7.89], [0.68, 8.41, 1.83], [7.84, 4.31, 1.94], [10.57, 3.99, 2.33], [2.68, 9.13, 5.51], [4.74, 9.99, 3.94], [8.99, 6.19, 5.84], [10.07, 10.18, 3.15], [5.83, 5.38, 5.75], [3.5, 4.72, 6.92], [1.91, 6.77, 6.61], [9.99, 2.98, 4.62], [0.4, 7.07, 9.41], [4.82, 10.16, 6.54], [4.77, 2.09, 10.23], [3.02, 3.24, 3.03], [7.04, 2.98, 10.42], [0.83, 1.74, 3.04], [2.55, 3.2, 9.33], [5.7, 1.37, 5.44], [0.42, 8.94, 6.81], [9.39, 1.58, 2.31], [6.93, 7.09, 4.01], [5.51, 3.56, 7.8], [4.79, 4.6, 10.12], [10.52, 0.27, 6.16], [2.43, 1.54, 5.16], [0.69, 7.78, 4.49], [3.17, 8.78, 2.35], [2.21, 5.25, 4.58], [0.77, 4.38, 6.49], [0.5, 2.2, 0.01], [2.53, 8.61, 8.54], [9.11, 6.64, 8.17], [6.95, 5.95, 10.45], [6.87, 3.39, 4.2], [4.79, 7.7, 5.32], [9.36, 10.73, 0.15], [9.06, 8.13, 10.35], [4.77, 7.32, 10.36], [4.74, 5.75, 3.39], [8.99, 9.0, 5.51], [4.57, 10.14, 9.5], [7.78, 10.45, 1.89], [5.43, 6.18, 8.15], [0.92, 1.45, 8.45], [8.87, 4.4, 7.42], [7.11, 0.29, 10.62], [7.99, 0.68, 4.35], [9.2, 9.86, 8.05], [5.39, 3.73, 1.53], [4.71, 10.64, 1.26], [9.61, 5.68, 10.79]], "Si": [[2.17, 7.75, 1.6], [1.34, 8.35, 9.6], [2.4, 1.86, 3.6], [6.65, 3.4, 2.55], [9.73, 6.81, 9.65], [9.9, 9.79, 6.6], [5.54, 6.45, 4.57], [3.93, 10.22, 2.55], [2.12, 5.19, 6.22], [5.13, 4.96, 7.12], [5.56, 3.39, 10.89], [4.33, 9.23, 5.31], [1.63, 1.98, 9.81], [10.4, 2.61, 3.13], [6.72, 1.73, 4.27], [8.76, 0.19, 3.0], [1.44, 8.09, 5.87], [5.36, 0.75, 6.93], [5.52, 6.05, 9.77]]}}, "density": {"method": "The volume that VASP's r²SCAN+rVV10 gave after the learned potential's quench.", "known_error": "It was 4% from the measured density (root mean square) in 45 oxide glasses and dense films.", "g_per_cm3": 3.29}, "thermal_conductivity": {"method": "Calculated by the harmonic theory of Allen and Feldman, in r²SCAN+rVV10 without spin, by our plane-wave PAW DFT code. That relaxed the cell's atoms again at its volume, to 0.003 eV/Å, and found its force constants by perturbation theory, at 500 eV and Γ. They were interpolated to 4×4×4 wavevectors, with the long-ranged forces of the Born charges. A mode's diffusivity sums its couplings to the others by the heat flux, and we gave that sum's delta function a Gaussian's standard deviation of 1.5 meV, which is four spacings of the lower half of the modes. The modes have Bose–Einstein statistics, and the structure is frozen at every temperature. Anharmonicity, the long free paths of sound waves, any electrons' heat and a film's interfaces are left out.", "known_error": "It usually reads low, and it failed its check on films. For about 55 bulk oxide glasses at room temperature, it gave a median 0.8 of the measured value, and 0.65 to 1.1 for eight in ten. About a quarter of those were measured as diffusivities, which we multiplied by our own heat capacities. For 19 oxide and nitride films the median was 0.8 too, but that range was 0.5 to 1.6, and it predicted the changes between one laboratory's films no better than assuming none. In–Zn and In–Ga–Zn oxides read 0.45 to 0.75, and no oxide of Hf or Zr could be checked. Other temperatures are nearly unchecked, and the cold values can be much lower still, as Si₃N₄'s was at 100 K.", "cautions": ["Some of these results are doubtful; see the notes after them."], "at_300_k_w_per_m_k": 0.743, "along_x_y_and_z_at_300_k_w_per_m_k": [0.689, 0.775, 0.766], "by_temperature_w_per_m_k": {"100 K": 0.371, "150 K": 0.511, "200 K": 0.612, "250 K": 0.687, "300 K": 0.743, "400 K": 0.821, "500 K": 0.87, "600 K": 0.902}, "notes_on_the_results": {"cautions": ["In this cell, some interpolated modes away from Γ are imaginary, and are left out."]}}, "dielectric_response": {"method": "Perturbation theory in r²SCAN+rVV10 by our DFT code, on a shifted 2×2×2 mesh, with the ions' part from the harmonic modes at Γ. One soft mode can dominate that part in a cell.", "known_error": "These weren't themselves checked against measurements. In 356 oxide cells both constants were a median 2% above those of a method in VASP, whose static constant erred by about 25% against measured oxides. That one was 1.6 to 1.8 times too high for five of nine films with much La or Zr, and only 0.4 to 0.6 of the four highest measured constants, those of Nb₂O₅, SrTa₂O₆, LaLuO₃ and a bismuth borate.", "electronic_dielectric_constant": 2.67, "static_dielectric_constant": 7.63, "mean_born_charges_e": {"Al": 2.76, "B": 2.21, "La": 3.85, "O": -1.78, "Si": 3.19}}, "run_times": ["r²SCAN+rVV10 relaxation, perturbation theory with a field and Allen–Feldman sums in our DFT code (97 atoms): 466 s on 16 vCPUs (AMD EPYC)."]}